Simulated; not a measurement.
{"formula": "Rb2PbBi2", "space_group": "C2/m", "property": "Bader charges", "method": {"name": "r²SCAN+rVV10, with Bader's analysis of the density", "program": "our DFT code", "known_error": "In our tests on over 100 crystals, our DFT code's and VASP's mean charges of an element differed by 0.01 e in the median, and by about 0.3 e at most, in perchlorates, where our DFT code's match a calculation with all the electrons."}, "notes": ["Sites are numbered by element in the order of the structure's list, and are given only where an element's atoms differ by 0.05 e or more.", "A Bader charge is not an oxidation state: in a salt it's usually smaller, and in an alloy it also counts how the atoms share the space.", "Our own script averages the atoms' charges, and gives any maximum of the density on a bond between two like atoms of a non-metal or metalloid to those atoms.", "The values leave out spin–orbit coupling.", "The remaining notes are on the crystal's structure and ground state.", "Without spin–orbit coupling, the gap in r²SCAN+rVV10 of a compound of Pb, Bi or Po can be far wider than the real one, as it is in PbTe and Bi₂Te₃.", "With spin–orbit coupling a gap in r²SCAN+rVV10 is usually too narrow, so it needn't be nearer the real one than the gap without."], "structure": {"cell": {"a": 12.944, "b": 5.918, "c": 11.935, "beta": 117.69}, "sites": [["Rb", "4i", 0.0039, 0, 0.1764], ["Rb", "4i", 0.1726, 0, 0.5962], ["Pb", "4i", 0.2831, 0, 0.1464], ["Bi", "4i", 0.3642, 0, 0.9387], ["Bi", "4i", 0.4748, 0, 0.6135]], "relaxed_in": "r²SCAN+rVV10", "starting_structure": "a calculated one from the Alexandria database"}, "values": {"mean_charges_e": {"Rb": 0.72, "Pb": -0.05, "Bi": -0.69}, "charges_of_unlike_sites_e": {"Bi1": -0.52, "Bi2": -0.86}, "mean_basin_volumes_Å3": {"Rb": 31.1, "Pb": 39.5, "Bi": 50.2}}, "ground_state": {"method": "r²SCAN+rVV10", "program": "our DFT code", "energy_above_hull_meV_per_atom": 19, "magnetic_order": "none"}, "notes_on_the_results": {"notes": ["The remaining notes are on the crystal's structure and ground state.", "Spin–orbit coupling takes the ground state's density of states at the Fermi level from 0.00 to 0.09 per eV per atom."]}, "run_times": {"this_property": ["Our DFT code, r²SCAN+rVV10 single point with Bader charges (10 atoms, 120 k-points): 7 s on 16 vCPUs (AMD EPYC)."]}}